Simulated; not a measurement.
{"material": "amorphous Si₉₅Sr₅ oxynitride with 93% N", "family": "silicate glasses and oxynitrides", "design": {"base": "Si", "second": "Sr", "second_percent": 5, "third": null, "third_percent": 0, "fourth": null, "fourth_percent": 0, "nitrogen": 93}, "nominal_atomic_percent": {"N": 53.1, "O": 4.0, "Si": 40.75, "Sr": 2.14}, "method": "One cell of this glass, which learned potentials quenched from the melt and DFT then relaxed. One cell's values scatter about the glass's. Springs kept the hot anions from pairing. So fast a quench leaves more disorder than a real glass has, and the composition may really crystallise or unmix. VASP then calculated the cells in r²SCAN+rVV10 at one k-point, without spin. A learned potential proposes how the ions follow a strain or a field, and directions in which it slides are pinned. That can leave one cell's modulus a fifth too high. The moduli are Voigt's averages, an upper bound. Neighbours are counted within 1.32 times the cation's usual distance to its three nearest anions, and their means are over the cations. The mean bond length averages each kind of bond's median. The formation energy is from the elements' crystals and molecules, with no correction. The electrons' responses are plain r²SCAN's. The spectrum is of independent electrons on a finer mesh, with the empty bands raised by HSE06's shift. Tauc's line is fitted where α is 30,000 to 200,000 per cm, and no gap is given where it ends well below the cells' lowest transitions. The index is at 633 nm, from ε∞ in a finite field, with that spectrum's dispersion.", "check_against_measurements": {"summary": "Against measurements on dense films and bulk glasses of oxides and oxynitrides, this method's mean error, and its root-mean-square error in a change, were: density 1% low and 5% (45 cases); Young's modulus 18% low and 21% (29 cases); index 1% high and 3% (34 cases); dielectric constant κ 3% low and 37% (76 cases); Tauc gap 13% low and 23% (31 cases, and 1 with no value). Over amorphous materials of all sorts, they were 1% high and 2% for 50 bond lengths, and 1% high and 13% for 53 coordination numbers. No formation energy or thermal conductivity was compared.", "properties": {"density": {"bar": "met", "least_change_taken_as_resolved": "12%"}, "Young's modulus": {"bar": "missed, with an error in a change of 21% (23% among films), against a bar of 11% and 64% for predicting no change", "least_change_taken_as_resolved": "26%"}, "refractive index": {"bar": "missed, with an error in a change of 4.1% among films, against a bar of 3.5% and 19% for predicting no change", "least_change_taken_as_resolved": "7%"}, "dielectric constant κ": {"bar": "missed, with an error in a change of 37% (45% among films), against a bar of 15% and 90% for predicting no change", "least_change_taken_as_resolved": "45%"}, "Tauc gap": {"bar": "missed, with an error in a change of 23%, against a bar of 9% and 39% for predicting no change", "least_change_taken_as_resolved": "26%"}, "mean bond length": {"bar": "missed, with an error in a change of 2.7% among films, against a bar of 2% and 22% for predicting no change", "least_change_taken_as_resolved": "4%"}, "mean coordination number": {"bar": "missed, with an error in a change of 13% (15% among films), against a bar of 10% and 69% for predicting no change", "least_change_taken_as_resolved": "17%"}}}, "atoms_in_the_cell": {"N": 52, "O": 4, "Si": 40, "Sr": 2}, "density_g_per_cm3": 2.963, "youngs_modulus_gpa": 212.749, "mean_coordination": 4.048, "mean_bond_length_angstrom": 1.808, "formation_energy_ev_per_atom": -1.234, "static_dielectric_constant": 8.184, "refractive_index": 1.955, "tauc_gap_ev": 4.593, "bulk_modulus_gpa": 143.083, "shear_modulus_gpa": 84.951, "electronic_dielectric_constant": 3.717, "hse06_gap_between_levels_at_gamma_ev": 4.196, "failures": [], "structure_from_the_learned_potential": {"cubic_cell_side_angstrom": 10.547, "positions_angstrom": {"N": [[1.203, 0.339, 2.116], [0.913, 4.283, 10.282], [7.929, 10.299, 9.065], [5.064, 2.729, 3.166], [6.292, 7.956, 9.135], [10.27, 8.445, 2.535], [7.169, 9.143, 1.104], [2.512, 5.756, 8.19], [2.863, 8.198, 9.473], [0.293, 6.922, 9.037], [2.501, 4.433, 2.391], [3.15, 1.915, 1.325], [8.181, 9.977, 3.635], [1.089, 3.416, 7.944], [6.565, 6.337, 0.814], [2.045, 3.948, 5.261], [4.63, 2.559, 5.86], [6.754, 6.59, 5.369], [7.342, 3.656, 6.637], [0.187, 0.516, 7.754], [5.071, 4.012, 0.925], [9.392, 0.373, 1.369], [3.305, 0.641, 4.097], [8.026, 7.186, 2.928], [3.912, 5.523, 4.71], [9.342, 7.802, 5.169], [4.617, 9.905, 7.907], [10.203, 5.487, 1.929], [9.915, 2.829, 5.934], [6.919, 8.93, 6.631], [0.205, 5.587, 6.486], [1.172, 6.491, 3.94], [4.05, 9.839, 2.057], [6.125, 3.139, 8.759], [4.532, 4.556, 7.089], [4.526, 8.196, 4.236], [5.785, 0.29, 4.51], [1.632, 7.138, 1.114], [8.616, 7.652, 10.361], [7.65, 3.759, 1.852], [8.242, 0.725, 6.375], [10.443, 3.076, 2.132], [0.684, 1.735, 10.299], [7.935, 5.349, 9.101], [4.653, 7.255, 6.927], [9.085, 2.725, 8.604], [2.544, 0.45, 9.329], [7.676, 2.189, 4.202], [8.643, 4.714, 4.185], [4.992, 5.61, 9.36], [0.489, 9.386, 10.348], [3.342, 3.275, 9.531]], "O": [[6.842, 1.158, 1.85], [8.686, 7.266, 7.589], [6.092, 5.387, 3.155], [1.272, 7.778, 6.462]], "Si": [[7.502, 8.968, 9.933], [1.336, 7.855, 10.168], [3.509, 9.637, 9.082], [4.927, 6.922, 5.213], [4.93, 3.912, 9.758], [0.669, 3.918, 6.335], [6.779, 2.498, 2.749], [2.905, 0.483, 2.366], [3.721, 4.084, 5.704], [2.097, 4.322, 8.991], [0.055, 3.071, 9.305], [7.72, 7.501, 1.3], [4.591, 9.746, 3.688], [7.909, 7.577, 6.207], [4.177, 5.972, 7.908], [6.504, 6.321, 9.639], [5.689, 3.314, 7.043], [8.378, 3.377, 5.271], [7.477, 0.55, 4.756], [0.533, 6.925, 2.335], [9.135, 6.693, 9.053], [7.411, 5.942, 3.958], [0.283, 6.902, 5.369], [0.765, 0.213, 9.31], [5.538, 8.524, 7.657], [0.084, 1.531, 1.502], [9.578, 1.619, 7.181], [9.191, 4.233, 2.565], [7.683, 10.171, 7.485], [2.359, 5.199, 3.997], [4.69, 1.61, 4.461], [8.954, 8.463, 3.638], [3.91, 3.304, 1.993], [7.737, 3.772, 8.374], [1.126, 6.557, 7.618], [2.612, 1.873, 10.265], [7.858, 10.463, 1.944], [0.116, 9.71, 1.455], [6.368, 4.872, 1.627], [0.928, 4.377, 1.463]], "Sr": [[4.084, 7.494, 1.409], [2.299, 10.233, 6.264]]}}, "structure_relaxed_by_dft": {"cubic_cell_side_angstrom": 10.543, "positions_angstrom": {"N": [[1.205, 0.346, 2.101], [0.908, 4.276, 10.273], [7.909, 10.309, 9.061], [5.06, 2.721, 3.169], [6.266, 7.962, 9.145], [10.275, 8.442, 2.54], [7.159, 9.14, 1.107], [2.506, 5.759, 8.184], [2.85, 8.199, 9.443], [0.287, 6.914, 9.042], [2.505, 4.436, 2.39], [3.146, 1.922, 1.331], [8.179, 9.973, 3.626], [1.09, 3.417, 7.934], [6.566, 6.321, 0.812], [2.048, 3.949, 5.253], [4.635, 2.553, 5.862], [6.756, 6.578, 5.377], [7.339, 3.65, 6.636], [0.192, 0.514, 7.754], [5.067, 4.013, 0.93], [9.386, 0.37, 1.37], [3.31, 0.628, 4.086], [8.015, 7.187, 2.929], [3.918, 5.522, 4.714], [9.338, 7.802, 5.169], [4.618, 9.916, 7.908], [10.21, 5.493, 1.938], [9.909, 2.828, 5.93], [6.916, 8.923, 6.638], [0.213, 5.587, 6.479], [1.18, 6.499, 3.942], [4.037, 9.824, 2.044], [6.119, 3.143, 8.758], [4.521, 4.555, 7.089], [4.549, 8.173, 4.201], [5.782, 0.277, 4.514], [1.651, 7.132, 1.111], [8.593, 7.651, 10.353], [7.652, 3.757, 1.854], [8.243, 0.715, 6.366], [10.44, 3.077, 2.123], [0.682, 1.734, 10.297], [7.932, 5.345, 9.101], [4.644, 7.259, 6.917], [9.085, 2.722, 8.598], [2.539, 0.452, 9.346], [7.676, 2.186, 4.203], [8.644, 4.713, 4.186], [4.984, 5.613, 9.359], [0.486, 9.377, 10.349], [3.332, 3.279, 9.534]], "O": [[6.837, 1.165, 1.849], [8.686, 7.257, 7.585], [6.093, 5.386, 3.158], [1.269, 7.787, 6.472]], "Si": [[7.488, 8.974, 9.929], [1.337, 7.852, 10.165], [3.509, 9.645, 9.087], [4.936, 6.914, 5.206], [4.919, 3.912, 9.757], [0.669, 3.912, 6.326], [6.779, 2.502, 2.755], [2.904, 0.485, 2.357], [3.722, 4.078, 5.701], [2.093, 4.325, 8.98], [0.057, 3.068, 9.296], [7.707, 7.497, 1.302], [4.587, 9.737, 3.681], [7.907, 7.572, 6.208], [4.168, 5.975, 7.905], [6.502, 6.322, 9.632], [5.684, 3.32, 7.046], [8.377, 3.375, 5.269], [7.475, 0.544, 4.748], [0.55, 6.93, 2.334], [9.129, 6.689, 9.053], [7.415, 5.942, 3.962], [0.284, 6.906, 5.368], [0.758, 0.205, 9.316], [5.528, 8.524, 7.657], [0.078, 1.532, 1.495], [9.577, 1.615, 7.174], [9.195, 4.234, 2.564], [7.677, 10.168, 7.481], [2.367, 5.207, 3.995], [4.693, 1.601, 4.465], [8.951, 8.458, 3.634], [3.906, 3.309, 2.003], [7.735, 3.765, 8.373], [1.12, 6.558, 7.621], [2.601, 1.88, 10.271], [7.85, 10.461, 1.937], [0.118, 9.704, 1.458], [6.366, 4.866, 1.631], [0.935, 4.383, 1.456]], "Sr": [[4.115, 7.484, 1.395], [2.315, 10.206, 6.272]]}}, "run_times": ["melt and quench on the learned potential PET-MAD-S 1.6 (with VASP's single points, to correct its pressure), 6 runs (98 atoms): 2,692 to 8,216 s each on 4 vCPUs (AMD EPYC, Intel Xeon).", "r²SCAN+rVV10 relaxation in VASP, 6 runs (98 atoms): 222 to 566 s each on 16 vCPUs (AMD EPYC, Intel Xeon).", "r²SCAN response to a field in VASP, 4 runs (98 atoms): 656 to 1,564 s each on 16 vCPUs (AMD EPYC).", "r²SCAN+rVV10 force constants in VASP, 4 runs (98 atoms): 311 to 652 s each on 16 vCPUs (AMD EPYC).", "r²SCAN+rVV10 elastic constants in VASP, 6 runs (98 atoms): 476 to 737 s each on 16 vCPUs (AMD EPYC, Intel Xeon).", "HSE06 levels in VASP, 4 runs (98 atoms): 78 to 197 s each on 16 vCPUs (AMD EPYC, Intel Xeon).", "r²SCAN optical spectrum in VASP, 4 runs (98 atoms): 295 to 395 s each on 16 vCPUs (AMD EPYC, Intel Xeon)."]}